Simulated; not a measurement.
{"formula": "Mn3FePd12", "space_group": "P4/mmm", "property": "magnetocrystalline anisotropy and orbital moments", "method": {"name": "r²SCAN with spin–orbit coupling, in the projected form, by second variation, summed by tetrahedra", "program": "dft", "known_error": "On 20 ferromagnetic metals in our tests, given their measured structures and orders, it had the measured easy direction for 16 and the anisotropy constant within a factor of two for 10, but another order can reverse its sign. r²SCAN has no unique form for spins that can tilt. On 60 random magnets with small cells, in the DFT code but with smearing, older PAW data and coarser k-meshes, the spin–orbit part in its multicollinear form, which we trust less, differed from the projected form's by a median of 21%, and had the other sign for 6. In the projected form, second variation came within 10% of self-consistent runs for 56 of the 58 of those that had both."}, "notes": ["The anisotropy is for 0 K, and includes the dipolar energy. We haven't tested the orbital moments against measurements.", "An element's sites are numbered as they come in the structure.", "The remaining notes are on the crystal's structure and ground state.", "r²SCAN puts the magnetic metals Cr, Fe and Co too low in energy beside many of their compounds, so one that has been made can seem unstable, most of all where that element is among its competing phases.", "r²SCAN can give a metal moments that are too large, or that the real one lacks, and can choose the wrong order."], "caution": "Some of these results are doubtful; see the notes after them.", "structure": {"cell": {"a": 3.889, "c": 15.564}, "sites": [["Mn", "1a", 0, 0, 0], ["Mn", "2g", 0, 0, 0.2515], ["Fe", "1b", 0, 0, 0.5], ["Pd", "1c", 0.5, 0.5, 0], ["Pd", "1d", 0.5, 0.5, 0.5], ["Pd", "2h", 0.5, 0.5, 0.2519], ["Pd", "4i", 0, 0.5, 0.1259], ["Pd", "4i", 0, 0.5, 0.3784]], "relaxed_in": "r²SCAN", "starting_structure": "a calculated one from the Alexandria database"}, "values": {"anisotropy_constant_MJ_per_m3": -0.018, "anisotropy_energy_meV_per_magnetic_atom": -0.0067, "easy_plane_at_right_angles_to": "c", "direction_is_clear_of_the_k_point_error": false, "spin_magnetisation_T": 0.96, "orbital_moments_μB": {"spins along c": {"Mn1": 0.012, "Mn2": 0.012, "Fe": 0.06, "Pd1": 0.021, "Pd2": 0.034, "Pd3": 0.019, "Pd4": 0.021, "Pd5": 0.03}, "spins along a": {"Mn1": 0.012, "Mn2": 0.012, "Fe": 0.059, "Pd1": 0.023, "Pd2": 0.032, "Pd3": 0.022, "Pd4": 0.02, "Pd5": 0.03}}}, "ground_state": {"method": "r²SCAN", "program": "dft", "energy_above_hull_meV_per_atom": 3, "magnetic_order": "ferromagnetic"}, "notes_on_the_results": {"notes": ["Spin–orbit coupling is added to the collinear state by second variation. In r²SCAN the spin moments within atomic spheres are Mn1 4.18, Mn2 4.17, Fe 3.55, Pd1 0.27, Pd2 0.35, Pd3 0.28, Pd4 0.26, Pd5 0.33 μB. The magnetic atoms are taken to be those of Mn1, Mn2 and Fe.", "The spins come out lying in the plane at right angles to c. Along c they cost 0.0067 meV per magnetic atom more, so K = −0.018 MJ/m³, to within about 0.053 from the k-points and how they are summed. K is too near its error, so which direction is easier isn't settled.", "In meV per magnetic atom, the energy along a less that along c is made of −0.0047 from spin–orbit coupling in second variation with smearing, −0.0015 from removing the smearing and −0.0005 from the dipolar fields between the atoms (without a sample's shape). Half the change in each element's spin–orbit energy is Mn +0.0010, Fe −0.0041, Pd +0.0003. That splits what two elements cause together equally between them, and would add up to the first part if second order were exact. Here the shares add up to −0.0028, which is far from it, so they are at best a rough guide to which element causes the anisotropy.", "Orbital moments are means over a site's atoms, projected on orthogonalised (Löwdin) atomic orbitals, in second variation, and positive where parallel to the atom's spin.", "The anisotropy field 2|K|/M would be 0.048 T, but no field, magnetic hardness or energy product is given as a value, since K's sign isn't settled.", "The dipolar part is summed over the spin density of the run without spin–orbit coupling. It leaves out each atom's field on itself, taking an atom to be all the points that lie nearest to it.", "In its projected form, r²SCAN sees the spin density only along the direction that is being tested, so a tilt of the spins away from that direction has no exchange field.", "The finest k-mesh has 1,600 points. The directions' energies are summed on it by tetrahedra, which have no smearing but converge more slowly with the k-mesh. The density, the spin and orbital moments and the elements' shares have a Gaussian smearing of 0.1 eV. The PAW data and the cutoff, of 561 eV, are the defaults of the DFT code."]}, "run_times": {"this_property": ["r²SCAN single point (16 atoms, 200 k-points, spin-polarised): 27 s on 8 vCPUs (Intel Xeon).", "NumPy and SciPy, dipolar sum over the spin density: 7 s on 8 vCPUs (Intel Xeon).", "r²SCAN single point with force-theorem magnetic anisotropy, continued from the converged state (16 atoms, 200 k-points, 1,600-point k-mesh for the non-self-consistent bands, spin-polarised): 3.6 min on 8 vCPUs (Intel Xeon).", "Together these used 33 vCPU-minutes."]}}